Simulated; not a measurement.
{"formula": "MgCoIO6", "space_group": "P312", "property": "band gap", "method": {"name": "HSE06, without phonons or spin–orbit coupling, but for the values that name the coupling", "program": "dft", "known_error": "In our tests on eight compounds of Cr, Fe, Co or Ni without moments, HSE06's gap was always wider than the measured one, by 0.5 to 2.3 eV, about as much as it lay above plain r²SCAN's."}, "notes": ["If this gap lies between the filled and the empty d levels of Co, HSE06 may overstate it, since in pyrite it sets such levels over 1 eV farther apart than GW does (Zhang and Jiang, 2021, Front. Chem. 9, 747972).", "HSE06's band edges were sought on its k-mesh, at points where the ground state's bands lie at or near their edges, and where its own levels pointed to a narrower gap. So a place that symmetry doesn't fix is usually taken from those bands, and is only rough.", "The change that spin–orbit coupling makes to the gap is from HSE06 made self-consistent with it.", "Coordinates of k are in the reciprocal axes of the conventional cell."], "values": {"band_gap_eV": 3.87, "gap_type": "indirect", "valence_top_at": "near k = (0.33, 0.33, 0.35)", "conduction_bottom_at": "Γ", "least_direct_gap_eV": 4.37, "least_direct_gap_at": "Γ", "band_gap_with_spin_orbit_eV": 3.88, "least_direct_gap_with_spin_orbit_eV": 4.37}, "structure": {"cell": {"a": 4.905, "c": 4.544}, "sites": [["Mg", "1a", 0, 0, 0], ["Co", "1d", "1/3", "2/3", 0.5], ["I", "1f", "2/3", "1/3", 0.5], ["O", "6l", 0.3566, 0.0005, 0.7282]], "relaxed_in": "r²SCAN", "starting_structure": "a calculated one, made by putting other elements into a structure from the Materials Project or the Crystallography Open Database and relaxing it with the learned potential PET-OMat"}, "ground_state": {"method": "r²SCAN", "program": "dft", "energy_above_hull_meV_per_atom": 0, "band_gap_eV": 2.13, "band_gap_with_spin_orbit_eV": 2.12, "magnetic_order": "none"}, "run_times": {"this_property": ["HSE06 single point with band energies, 2 runs (9 atoms): 9 s (4×4×4 k-mesh, bands at 2 k-points) and 15 s (5×5×5 k-mesh, bands at 7 k-points) on 16 vCPUs (AMD EPYC).", "HSE06+SOC single point with band energies (9 atoms, 4×4×4 k-mesh, bands at 2 k-points): 2.9 min on 16 vCPUs (Intel Xeon).", "Together these used 53 vCPU-minutes."]}}